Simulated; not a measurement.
{"formula": "Ag8GeTe6", "space_group": "P1", "property": "orbital make-up of the electronic states", "method": {"name": "r²SCAN+rVV10, with Löwdin's projections of the states", "program": "our DFT code", "known_error": "In our tests on 61 crystals, our DFT code and VASP agreed within 0.05 eV on a centre and 1 point on a share nine times in ten, but another choice of orbitals often changes a share by 10 to 60% of itself, and typically moves a centre by 0.1 eV, or by 0.3 for an early metal's d and 0.7 for a metal's p."}, "notes": ["Our DFT code projects the states on free atoms' orbitals, made orthogonal by Löwdin's method, and our own script averages over energy, so counts and shares are approximate.", "A shell's centre is the mean energy of the middle 80% of its filled states, over all its element's atoms, and its marks are the means around their 10% and 90% points. Its count includes its share of the bonds, so a formally empty shell has one too.", "Energies are from the valence-band top, and states are counted down to −12 eV, or −17 for Ge 4s, Ge 4p, Te 5s and Te 5p. A shell may have gaps between its marks, so its centre is a mean and needn't be a level. Weight in a distant band can pull a mark far out, and the centre too.", "The shares of the highest filled and the lowest empty state are means over any states that are degenerate with them. Those within 0.3 eV can differ, since a flatter band nearby can outweigh that state.", "The rest of the states lies in shells that aren't named, such as most elements' outer s, or in no orbital, as between the atoms. Most metals' empty p shells aren't projected on, so their neighbours' counts and shares take in part of that weight.", "These states are calculated without spin–orbit coupling, which would split Te 5p.", "The remaining notes are on the crystal's structure and ground state.", "r²SCAN+rVV10 puts Cu's and Ag's filled d levels too high, so such a compound's gap is typically 0.6 to 1.1 eV too narrow, and can close."], "caution": "The crystal's structure or ground state is in some doubt; see the notes after the results.", "structure": {"cell": {"a": 8.143, "b": 8.101, "c": 8.294, "alpha": 60.13, "beta": 59.06, "gamma": 61.28}, "sites": [["Ag", "1a", 0, 0, 0], ["Ag", "1a", 0.0116, 0.3631, 0.532], ["Ag", "1a", 0.0044, 0.7627, 0.4223], ["Ag", "1a", 0.4479, 0.6162, 0.5453], ["Ag", "1a", 0.5609, 0.954, 0.4779], ["Ag", "1a", 0.751, 0.101, 0.757], ["Ag", "1a", 1.0461, 0.713, 0.8547], ["Ag", "1a", 0.8297, 0.1832, 0.3128], ["Ge", "1a", 0.5294, 0.5381, 0.0084], ["Te", "1a", 0.1267, 0.9977, 0.4727], ["Te", "1a", 0.4036, 0.3581, 0.9329], ["Te", "1a", 0.4195, 0.9178, 0.8737], ["Te", "1a", 0.416, 0.3902, 0.3936], ["Te", "1a", 0.8206, 0.6947, 0.263], ["Te", "1a", 0.9165, 0.4133, 0.8885]], "relaxed_in": "r²SCAN+rVV10", "starting_structure": "a calculated one from the Alexandria database"}, "values": {"filled_shells": {"Ag 4d": {"electrons_per_atom": 9.9, "centre_eV": -4.16, "lower_mark_eV": -5.2, "upper_mark_eV": -2.9}, "Ge 4s": {"electrons_per_atom": 1.4, "centre_eV": -9.62, "lower_mark_eV": -12.8, "upper_mark_eV": -6.1}, "Ge 4p": {"electrons_per_atom": 2.5, "centre_eV": null, "lower_mark_eV": null, "upper_mark_eV": -1.9}, "Te 5s": {"electrons_per_atom": 1.8, "centre_eV": -11.26, "lower_mark_eV": -12.3, "upper_mark_eV": -6.2}, "Te 5p": {"electrons_per_atom": 4.6, "centre_eV": -2.77, "lower_mark_eV": -5.5, "upper_mark_eV": -0.6}}, "shares_within_0.3_eV_of_the_valence_band_top_percent": {"Te 5p": 75, "Ag 4d": 19, "Te 5s": 1, "the rest": 5}, "shares_within_0.3_eV_of_the_conduction_band_bottom_percent": {"Te 5p": 55, "Ge 4s": 21, "Ag 4d": 7, "Te 5s": 4, "Ge 4p": 2, "the rest": 11}, "shares_of_the_highest_filled_state_percent": {"Te 5p": 75, "Ag 4d": 19, "Ge 4s": 1, "Te 5s": 1, "the rest": 4}, "shares_of_the_lowest_empty_state_percent": {"Te 5p": 61, "Ge 4s": 20, "Ag 4d": 9, "Te 5s": 2, "the rest": 7}}, "ground_state": {"method": "r²SCAN+rVV10", "program": "our DFT code", "energy_above_hull_meV_per_atom": 14, "magnetic_order": "none"}, "notes_on_the_results": {"notes": ["Part of Ge 4p lies far down, among the s bands, which pull its lower mark down to −11.4 eV, and can pull its centre too, which comes out at −4.98 eV, so neither is given as a value.", "The remaining notes are on the crystal's structure and ground state.", "The crystal's relaxation moved far from the starting structure.", "The crystal lies 14 meV per atom above another structure of this formula, one built by analogy with a form of Ag₈GeS₆, in space group Pna2_1.", "The ground state's band edges weren't searched for again with spin–orbit coupling, so its gap with that may be too wide."]}, "run_times": {"this_property": ["Our DFT code, r²SCAN+rVV10 single point with density of states (15 atoms, 5×5×5 k-mesh, 810-point k-mesh for the density of states): 7.2 min on 16 vCPUs (Intel Xeon)."]}}